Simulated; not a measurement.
{"series": "Capture at the (+2/+1) level of defects on a site of As in zinc-blende GaAs", "what_changes": "the atom that is put in", "about": "These values are gathered from the members' own records, and the series may have further members that aren't given here. A pair of members is compared in the methods that have both. The methods disagree on it if two put it in opposite orders, each by more than any stated margin, and it's otherwise too close to tell if one is within that margin. Signs are counted likewise. A percentage is null where the mean size is within the margin. Agreement between methods doesn't show that they're right.", "quantities": [{"quantity": "the level above the valence band, in eV", "methods_and_checks": ["DFT, in supercells of 120 to 224 sites, with the screened hybrid HSE06, r²SCAN with 1/ε∞ of exact exchange (DD-r²SCAN), the middle-range hybrid HISS and plain r²SCAN. Each has its own band edges and its own curves, along the line between the two charges' minima. A small v is a vacancy. HSE06's levels passed their lab check, missing 55 measured ones, mostly in Si, Ge and GaN, by 0.13 eV on average (10% of the gap), while HISS's and r²SCAN's failed it. HSE06's differences within a host missed by 0.14 eV, nearly their own mean size, its only three in oxides were about 0.4 eV too shallow, and no gate oxide or silicon nitride was checked."], "members": [{"member": "F_As", "note": "+1 is never the stable charge. Its own record has further notes.", "HSE06": 0.79, "DD-r²SCAN": 0.71, "HISS": 0.99, "r²SCAN": 0.5}, {"member": "Cl_As", "note": "+1 is never the stable charge. It's outside the gap in r²SCAN.", "HSE06": 1.28, "DD-r²SCAN": 1.22, "HISS": 1.47, "r²SCAN": 1.0}], "agreement": {"margin": 0.03, "all methods": {"on_each_member's_sign": {"agree": 2, "disagree": 0}, "on_each_pair's_order": {"agree": 1, "disagree": 0}}, "DD-r²SCAN against HSE06": {"on_each_member's_sign": {"agree": 2, "disagree": 0}, "on_each_pair's_order": {"agree": 1, "disagree": 0}, "mean_difference": -0.07, "mean_absolute_difference_as_percent_of_the_mean_size": 6.8, "mean_absolute_difference_in_changes_between_members_as_percent_of_their_mean_size": 4.1}, "HISS against HSE06": {"on_each_member's_sign": {"agree": 2, "disagree": 0}, "on_each_pair's_order": {"agree": 1, "disagree": 0}, "mean_difference": 0.195, "mean_absolute_difference_as_percent_of_the_mean_size": 18.8, "mean_absolute_difference_in_changes_between_members_as_percent_of_their_mean_size": 2.0}, "r²SCAN against HSE06": {"on_each_member's_sign": {"agree": 2, "disagree": 0}, "on_each_pair's_order": {"agree": 1, "disagree": 0}, "mean_difference": -0.285, "mean_absolute_difference_as_percent_of_the_mean_size": 27.5, "mean_absolute_difference_in_changes_between_members_as_percent_of_their_mean_size": 2.0}}}, {"quantity": "the mean of the two charges' relaxation energies, in eV", "methods_and_checks": ["DFT, in supercells of 120 to 224 sites, with the screened hybrid HSE06, r²SCAN with 1/ε∞ of exact exchange (DD-r²SCAN), the middle-range hybrid HISS and plain r²SCAN. Each has its own band edges and its own curves, along the line between the two charges' minima. A small v is a vacancy. These missed their lab check: 20 in HSE06, mostly in GaN, were too large by 0.17 eV on average (53% of their mean), as an offset and not a factor, though changes within a host were good to 28%."], "members": [{"member": "F_As", "note": "+1 is never the stable charge. Its own record has further notes."}, {"member": "Cl_As", "note": "+1 is never the stable charge. HSE06's, DD-r²SCAN's, HISS's and r²SCAN's rest on an extended curve."}]}, {"quantity": "the classical barrier to capturing an electron, in eV, where the level is in the gap and the curves give one under 2.5", "methods_and_checks": ["DFT, in supercells of 120 to 224 sites, with the screened hybrid HSE06, r²SCAN with 1/ε∞ of exact exchange (DD-r²SCAN), the middle-range hybrid HISS and plain r²SCAN. Each has its own band edges and its own curves, along the line between the two charges' minima. A small v is a vacancy. These missed their lab check: half of 16 in HSE06 were 0.12 to 2.3 eV where the measured activation energy is under 0.09, so a high one doesn't show that the real capture is slow."], "members": [{"member": "F_As", "note": "+1 is never the stable charge. Its own record has further notes. HSE06's is not found, as the level stops moving.", "r²SCAN": 0.06}, {"member": "Cl_As", "note": "+1 is never the stable charge. HSE06's, DD-r²SCAN's and HISS's rest on an extended curve.", "HSE06": 0.03, "DD-r²SCAN": 0.02, "HISS": 0.0}]}, {"quantity": "the classical barrier to capturing a hole, in eV, where the level is in the gap and the curves give one under 2.5", "methods_and_checks": ["DFT, in supercells of 120 to 224 sites, with the screened hybrid HSE06, r²SCAN with 1/ε∞ of exact exchange (DD-r²SCAN), the middle-range hybrid HISS and plain r²SCAN. Each has its own band edges and its own curves, along the line between the two charges' minima. A small v is a vacancy. These missed their lab check: half of 16 in HSE06 were 0.12 to 2.3 eV where the measured activation energy is under 0.09, so a high one doesn't show that the real capture is slow."], "members": [{"member": "F_As", "note": "+1 is never the stable charge. Its own record has further notes. HSE06's and DD-r²SCAN's rest on an extended curve.", "HSE06": 0.03, "DD-r²SCAN": 0.02, "HISS": 0.07, "r²SCAN": 0.0}, {"member": "Cl_As", "note": "+1 is never the stable charge. HSE06's and DD-r²SCAN's rest on an extended curve."}]}]}